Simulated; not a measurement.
{"formula": "MnP4", "space_group": "C2/c", "property": "Bader charges", "method": {"name": "r²SCAN, with Bader's analysis of the density", "program": "our DFT code", "known_error": "In our tests on over 100 crystals, our DFT code's and VASP's mean charges of an element differed by 0.01 e in the median, and by about 0.3 e at most, in perchlorates, where our DFT code's match a calculation with all the electrons."}, "notes": ["Sites are numbered by element in the order of the structure's list, and are given only where an element's atoms differ by 0.05 e or more.", "A Bader charge is not an oxidation state: in a salt it's usually smaller, and in an alloy it also counts how the atoms share the space.", "Our own script averages the atoms' charges, and gives any maximum of the density on a bond between two like atoms of a non-metal or metalloid to those atoms.", "The remaining notes are on the crystal's structure and ground state.", "The measured crystal that matches it was made under high pressure, and may be only metastable at normal pressure."], "values": {"mean_charges_e": {"Mn": 0.56, "P": -0.14}, "charges_of_unlike_sites_e": {"P1": -0.21, "P2": -0.09, "P3": -0.17, "P4": -0.09, "P5": -0.06, "P6": -0.19, "P7": -0.09, "P8": -0.22}, "mean_basin_volumes_Å3": {"Mn": 9.9, "P": 15.6}}, "structure": {"cell": {"a": 10.475, "b": 5.084, "c": 21.758, "beta": 94.84}, "sites": [["Mn", "8f", 0.0745, 0.1178, 0.4298], ["Mn", "8f", 0.184, 0.3018, 0.3185], ["P", "8f", 0.0266, 0.0195, 0.33], ["P", "8f", 0.0323, 0.3934, 0.8001], ["P", "8f", 0.076, 0.1714, 0.5367], ["P", "8f", 0.0791, 0.42, 0.0745], ["P", "8f", 0.1605, 0.4893, 0.6692], ["P", "8f", 0.1714, 0.1237, 0.2154], ["P", "8f", 0.2244, 0.1902, 0.9508], ["P", "8f", 0.2295, 0.4079, 0.4165]], "relaxed_in": "r²SCAN", "starting_structure": "a measured one from the Crystallography Open Database"}, "ground_state": {"method": "r²SCAN", "program": "our DFT code", "energy_above_hull_meV_per_atom": 0, "magnetic_order": "none"}, "notes_on_the_results": {"notes": ["The remaining notes are on the crystal's structure and ground state.", "At its size, the gap in r²SCAN is typically 20 to 40% too narrow, by our tests, and can be under half the real one."]}, "run_times": {"this_property": ["Our DFT code, r²SCAN single point with Bader charges (40 atoms, 80 k-points): 44 s on 16 vCPUs (AMD EPYC)."]}}